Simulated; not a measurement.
{"formula": "CuMg14AlO16", "space_group": "P4/mmm", "property": "phonon spectrum", "method": {"name": "harmonic phonons by finite displacements in r²SCAN", "program": "The DFT code for the forces and phonopy 4.13 for the interpolation, with our own scripts for the force constants and sums", "known_error": "In our tests of r²SCAN on insulators without moments, the highest optical frequency at Γ, without any longitudinal shift, was typically 1.3% from the measured one (91 crystals) and the entropy at 298 K 1.2% (62), with nine in ten within about 6 and 4%, but one soft polar mode was 30% too low."}, "notes": ["The force constants are from frozen waves at 6 distinct wavevectors, on a superlattice that is at least 8 Å across.", "The LO–TO splitting is from Born charges and ε∞ found by perturbation theory with r²SCAN.", "The optical frequencies at Γ are without the shift of the longitudinal modes.", "On a superlattice under 10 Å across the displacements may be off by 5% or more, since it has few of the long waves on which they rest.", "The sums over the modes are given whether or not the crystal survives to each temperature, and leave out anharmonicity and thermal expansion.", "But for a few atoms, the crystal's cell is nearly 16 copies of a smaller one.", "The smaller cell's bands and phonon branches are folded into this one's zone, so a gap may be direct, or a state or mode lie at Γ, only by that folding.", "An instability between the calculated wavevectors could be missed, as could a weak one to a uniform strain.", "The Debye temperature is that of a Debye spectrum with the same mean frequency, and can lie far from the usual one, which rests on the sound waves.", "The dispersion's lines are in the reciprocal axes of the conventional cell, and run from Γ up to the wave that doubles the primitive cell. A point with * is interpolated, which is least sure for the lowest branches, and can make a real mode imaginary. At ζ = 0 the longitudinal modes have their shift for that direction. On a superlattice under 10 Å across, a low mode with * can be off by half or more, as one was in our test of HfVGe. Only the lowest and the highest modes are listed, and … stands for the rest.", "The remaining notes are on the crystal's structure and ground state.", "r²SCAN binds monovalent Cu in oxides too weakly against divalent Cu and the metal, by about 0.1 eV for each Cu atom in our test against measurement. So it makes Cu₂O unstable against CuO and Cu, though the real one is stable.", "r²SCAN puts Cu's and Ag's filled d levels too high, so such a compound's gap is typically 0.8 to 1.5 eV too narrow, and can close."], "caution": "The crystal's structure or ground state is in some doubt; see the notes after the results.", "structure": {"cell": {"a": 8.441, "c": 4.178}, "sites": [["Cu", "1a", 0, 0, 0], ["Mg", "2f", 0, 0.5, 0], ["Mg", "4j", 0.2447, 0.2447, 0], ["Mg", "4m", 0.2453, 0, 0.5], ["Mg", "4o", 0.2479, 0.5, 0.5], ["Al", "1c", 0.5, 0.5, 0], ["O", "1b", 0, 0, 0.5], ["O", "1d", 0.5, 0.5, 0.5], ["O", "2e", 0, 0.5, 0.5], ["O", "4k", 0.2509, 0.2509, 0.5], ["O", "4l", 0.269, 0, 0], ["O", "4n", 0.2717, 0.5, 0]], "relaxed_in": "r²SCAN", "starting_structure": "a calculated one from the Alexandria database"}, "values": {"has_imaginary_modes": false, "highest_frequency_cm-1": 733, "optical_frequencies_at_gamma_cm-1": [104, 107, 107, 112, 193, 193, 201, 210, 214, 215, 215, 220, 220, 258, 261, 261, 274, 274, 286, 291, 291, 300, 317, 318, 318, 320, 323, 323, 329, 333, 335, 337, 337, 342, 360, 363, 363, 373, 374, 378, 380, 382, 382, 385, 385, 403, 406, 406, 408, 414, 414, 415, 417, 418, 418, 422, 432, 432, 437, 437, 440, 440, 451, 451, 451, 462, 462, 466, 466, 467, 471, 477, 479, 479, 495, 499, 511, 511, 516, 517, 547, 547, 565, 565, 568, 585, 612, 612, 616, 636, 637, 638, 638], "highest_longitudinal_frequency_at_gamma_cm-1": 733, "frequencies_at_zone_boundary_cm-1": {"X": [91, 92, 105, 106, 111, 121, 146, 148, 166, 169, 171, 221, 225, 229, 245, 249, 257, 258, 259, 261, 267, 275, 277, 294, 296, 298, 304, 311, 317, 321, 330, 335, 336, 336, 340, 352, 355, 368, 368, 375, 376, 376, 380, 383, 384, 392, 397, 401, 402, 404, 405, 408, 409, 410, 410, 418, 418, 424, 427, 428, 433, 437, 440, 442, 444, 447, 451, 452, 461, 463, 464, 467, 469, 475, 490, 494, 505, 508, 515, 518, 525, 527, 532, 538, 546, 553, 563, 572, 575, 578, 622, 633, 645, 659, 674, 725], "M": [96, 101, 101, 110, 117, 140, 152, 152, 169, 169, 185, 207, 218, 229, 239, 251, 251, 260, 266, 266, 279, 283, 291, 293, 294, 296, 296, 298, 298, 311, 311, 311, 330, 345, 350, 350, 351, 354, 370, 373, 373, 382, 383, 393, 403, 403, 403, 403, 407, 408, 409, 411, 411, 412, 415, 415, 417, 418, 420, 420, 426, 431, 431, 437, 449, 454, 457, 457, 458, 464, 464, 466, 466, 483, 485, 485, 496, 496, 510, 524, 534, 534, 538, 538, 553, 558, 566, 572, 574, 574, 581, 591, 678, 692, 692, 721], "Z": [100, 100, 166, 177, 177, 211, 211, 211, 228, 228, 242, 260, 264, 265, 265, 268, 268, 270, 273, 279, 280, 284, 284, 304, 304, 305, 305, 307, 310, 321, 326, 330, 330, 342, 342, 342, 342, 344, 346, 357, 362, 362, 365, 365, 367, 372, 372, 375, 378, 378, 378, 389, 399, 400, 400, 411, 417, 417, 422, 422, 422, 429, 431, 431, 449, 451, 453, 454, 454, 455, 457, 457, 495, 495, 498, 498, 511, 530, 530, 551, 570, 570, 574, 581, 582, 589, 592, 592, 602, 602, 606, 612, 614, 614, 630, 643], "R": [100, 100, 166, 177, 182, 193, 205, 237, 239, 240, 243, 250, 257, 262, 262, 265, 268, 272, 273, 275, 276, 278, 283, 288, 289, 294, 295, 296, 302, 305, 330, 333, 339, 343, 347, 350, 353, 353, 359, 359, 360, 363, 364, 376, 376, 377, 381, 386, 391, 394, 396, 398, 400, 401, 404, 410, 411, 417, 417, 419, 425, 429, 429, 431, 434, 453, 453, 460, 464, 473, 476, 477, 481, 482, 488, 499, 499, 505, 519, 522, 536, 549, 552, 570, 570, 587, 597, 600, 608, 611, 615, 616, 630, 633, 647, 650], "A": [100, 100, 166, 167, 197, 203, 210, 226, 226, 239, 242, 242, 243, 245, 245, 258, 258, 264, 268, 268, 271, 281, 287, 291, 295, 295, 298, 300, 300, 318, 325, 325, 328, 341, 349, 353, 355, 370, 370, 382, 382, 382, 387, 389, 389, 390, 390, 391, 391, 392, 400, 405, 405, 407, 407, 418, 419, 420, 420, 422, 422, 423, 423, 428, 435, 442, 442, 443, 453, 463, 469, 469, 478, 480, 480, 482, 482, 499, 499, 541, 548, 548, 550, 558, 558, 569, 573, 591, 594, 627, 627, 629, 646, 646, 655, 658]}, "dispersion_cm-1": {"(ζ, 0, 0)": {"ζ = 0": [0, 0, 0, 104, 107, 108, 112, 193, 201, 204, 210, 214, 215, 215, 220, 222, 258, 261, "…", 631, 636, 637, 638, 733], "ζ = 1/4*": [58, 59, 82, 104, 108, 112, 113, 176, 178, 179, 204, 223, 223, 226, 236, "…", 630, 642, 648, 661, 730], "ζ = 1/2": [91, 92, 105, 106, 111, 121, 146, 148, 166, 169, 171, 221, 225, 229, 245, "…", 633, 645, 659, 674, 725]}, "(ζ, ζ, 0)": {"ζ = 0": [0, 0, 0, 104, 107, 108, 112, 193, 201, 204, 210, 214, 215, 215, 220, 222, 258, 261, "…", 631, 636, 637, 638, 733], "ζ = 1/4*": [66, 79, 101, 106, 109, 116, 133, 159, 177, 181, 189, 206, 215, 238, 248, "…", 605, 659, 667, 674, 728], "ζ = 1/2": [96, 101, 101, 110, 117, 140, 152, 152, 169, 169, 185, 207, 218, 229, 239, 251, 251, 260, 266, 266, "…", 581, 591, 678, 692, 692, 721]}, "(0, 0, ζ)": {"ζ = 0": [0, 0, 0, 104, 107, 107, 165, 193, 193, 201, 210, 214, 215, 215, 220, 220, 258, 261, 262, 274, 274, 286, "…", 616, 636, 637, 638, 638, 703], "ζ = 1/4*": [95, 95, 125, 131, 131, 175, 176, 176, 202, 224, 236, 242, 242, 246, 251, 251, 254, 264, 265, 268, 268, "…", 611, 611, 625, 635, 637, 637, 684], "ζ = 1/2": [100, 100, 166, 177, 177, 211, 211, 211, 228, 228, 242, 260, 264, 265, 265, 268, 268, 270, 273, 279, 280, 284, "…", 606, 611, 614, 614, 630, 643]}}, "density_of_states": {"bin_width_cm-1": 40, "percent_of_modes": [0, 0, 3, 2, 3, 5, 9, 9, 8, 11, 16, 10, 5, 5, 6, 3, 3, 1, 0]}, "mean_frequency_cm-1": 389, "mean_frequency_by_element_cm-1": {"Cu": 122, "Mg": 346, "Al": 370, "O": 444}, "debye_temperature_of_the_mean_frequency_K": 746, "widest_gap_cm-1": 0, "zero_point_energy_meV_per_atom": 72.3, "vibrational_free_energy_meV_per_atom": {"50 K": 72, "100 K": 72, "200 K": 67, "298 K": 55, "600 K": -16, "1000 K": -166}, "vibrational_entropy_J_per_K_mol_atoms": {"50 K": 0.3, "100 K": 2.0, "200 K": 8.3, "298 K": 14.8, "600 K": 29.6, "1000 K": 41.7}, "isochoric_heat_capacity_J_per_K_mol_atoms": {"50 K": 0.9, "100 K": 4.8, "200 K": 13.7, "298 K": 18.5, "600 K": 23.0, "1000 K": 24.2}, "isochoric_specific_heat_at_298_K_J_per_g_K": 0.864, "mean_on_site_force_constant_N_per_m": {"Cu": 70, "Mg": 191, "Al": 261, "O": 198}, "rms_displacement_along_one_axis_at_298_K_Å": {"Cu": 0.1, "Mg": 0.066, "Al": 0.071, "O": 0.065}, "rms_displacement_along_one_axis_at_0_K_Å": {"Cu": 0.049, "Mg": 0.048, "Al": 0.047, "O": 0.051}, "rms_displacement_by_axis_at_298_K_Å": {"Cu": {"c": 0.087, "perpendicular to c": 0.106}, "Mg": {"c": 0.064, "perpendicular to c": 0.067}, "Al": {"c": 0.092, "perpendicular to c": 0.057}, "O": {"c": 0.066, "perpendicular to c": 0.065}}}, "ground_state": {"method": "r²SCAN", "program": "dft", "energy_above_hull_meV_per_atom": 71, "magnetic_order": "none"}, "notes_on_the_results": {"notes": ["The zone's boundary is listed only where a wave doubles the cell. The softest mode there has 78% of its kinetic energy on Cu and 12% on O, and moves the atoms mostly along c. Cu moves furthest.", "The spectrum has no gap wider than 6 cm⁻¹.", "The remaining notes are on the crystal's structure and ground state.", "Another structure of this formula, one from the Materials Project in space group Pmmm, lies 16 meV per atom below the crystal."]}, "run_times": {"this_property": ["r²SCAN single point, 79 runs: from 15 s (32 atoms, 192 k-points) to 1.8 min (64 atoms, 96 k-points) on 16 vCPUs (AMD EPYC), summing to 87 min.", "r²SCAN DFPT permittivity and Born charges with their ground state (32 atoms, 72 k-points, further k-points of its own for the field's response): 52 s on 16 vCPUs (AMD EPYC).", "phonopy, phonon spectrum and thermal properties from given force constants (32 atoms): 6 s on 4 vCPUs (AMD EPYC).", "phonopy, phonon density of states from given force constants (32 atoms): 3 s on 4 vCPUs (AMD EPYC).", "phonopy, phonon dispersion from given force constants (32 atoms): 2 s on 4 vCPUs (AMD EPYC).", "Together these used 24 vCPU-hours."]}}